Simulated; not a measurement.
{"formula": "Ga2SiS", "space_group": "I-42d", "property": "point defect", "of": {"defect": "Mg on Ga's site"}, "method": {"name": "HSE06 supercell at one k-point, with the atoms held where r²SCAN left them after a search in PBEsol, and corrected for its size", "program": "VASP 6.6.1, with our DFT code for the band gap and the permittivities, and pydefect 0.10.1 for the correction"}, "notes": ["Charges from +1 to −1 were calculated, in a supercell of 48 atoms whose images lie 10.4 Å apart. There, at one mean-value k-point, away from Γ, VASP relaxed ten defect structures with PBEsol, and then, with r²SCAN, the best at each charge that the defect held. A relaxation stops, often at its first step in the second functional, once it is predicted to gain under 4 meV more in the first or 8 meV in the second, and that gain is counted. One that runs out of steps may have up to 50 meV left. The size correction (after Kumagai and Oba) uses a static permittivity of 13.5 to 14.8 by axis.", "This Mg has no valence electron left to give once the defect's charge is −1, so at +1 the further holes are on the host's atoms. Only the nearest neighbours are listed, so longer bonds may be left out.", "The remaining notes are on the crystal's structure and ground state.", "The gap in r²SCAN is typically 20 to 30% too narrow, by our tests."], "values": {"host_band_gap_eV": 2.12, "stable_charges": [1, 0, -1], "transition_levels": [{"charges": "+1/0", "above_valence_band_eV": 0.31, "below_conduction_band_eV": 1.81}, {"charges": "0/-1", "above_valence_band_eV": 0.77, "below_conduction_band_eV": 1.35}]}, "structure": {"cell": {"a": 5.536, "c": 11.236}, "sites": [["Ga", "8d", 0.2392, 0.25, 0.125], ["Si", "4a", 0, 0, 0], ["S", "4b", 0, 0, 0.5]], "relaxed_in": "r²SCAN", "starting_structure": "a calculated one from the Alexandria database"}, "ground_state": {"method": "r²SCAN", "program": "our DFT code", "energy_above_hull_meV_per_atom": 51, "magnetic_order": "none"}, "notes_on_the_results": {"notes": ["VASP then ran HSE06 on three of the defect's structures and on the perfect cell, with the atoms held. Those are the states that were stable in r²SCAN or might become so, and the hybrid hasn't tested any other charge. The valence-band top is the perfect cell's highest level, moved by r²SCAN's step from its k-point to the true top, and the gap of 2.1 eV is HSE06's by our DFT code.", "As the Fermi level rises through the gap, the defect's charge goes from +1 to 0, then −1. (+1/0) lies 0.31 eV above the valence-band top and 1.81 eV below the conduction-band bottom. (0/−1) lies 0.77 eV above the valence-band top and 1.35 eV below the conduction-band bottom.", "Counting from the valence-band top, the study from r²SCAN's energies, in the same gap, has (+1/0) at 0.18 eV; (0/−1) at 0.76 eV.", "At a charge of −1, it has 2 S at 2.46 Å and 2 Si at 2.54 Å, where Ga had 2 Si at 2.38 Å and 2 S at 2.44 Å, and lies 0.3 Å off the site. At a charge of 0, with one unpaired electron and 52% of the atoms' spin on two Si, it has 2 S at 2.44 Å and 2 Si at 2.59 to 2.65 Å, where Ga had 2 Si at 2.38 Å and 2 S at 2.44 Å, and lies 0.4 Å off the site. At a charge of +1, it has 2 S at 2.37 Å and 2 Si at 2.67 to 2.81 Å, where Ga had 2 Si at 2.38 Å and 2 S at 2.44 Å, and lies 1.0 Å off the site."], "on_the_method": {"known_error": "Only two deep acceptors' levels were checked, which were 0.06 and 0.13 eV deeper than measured."}}, "run_times": {"this_property": ["Our DFT code, r²SCAN single point (8 atoms, 75 k-points): 6 s on 4 vCPUs (AMD EPYC).", "Our DFT code, HSE06 single point with band energies (8 atoms, 75 k-points, bands at 2 k-points): 42 s on 16 vCPUs (AMD EPYC).", "Our DFT code, r²SCAN single point with band energies (8 atoms, 147 k-points, bands at 4 k-points): 6 s on 4 vCPUs (Intel Xeon 6975P-C).", "Our DFT code, r²SCAN DFPT Γ-point phonons, permittivity and Born charges with their ground state (8 atoms, 5×5×5 k-mesh, 9×9×9 k-mesh for the density and further k-points of its own for the field's response): 46 s on 16 vCPUs (AMD EPYC).", "pydefect, finite-size charge corrections, 13 runs: 2 to 3 s each on 4 vCPUs, summing to 28 s.", "Its runs, timed or not, include those on the perfect crystal, and the semilocal search for the defect's structures."]}}